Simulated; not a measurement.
{"series": "Permittivity and gap: perovskite SrMO₃ with 6 Hf for M in 8 formula units, with its cations in a quasi-random order, stress-free", "what_changes": "M", "about": "These values are gathered from the members' own records, and the series may have further members that aren't given here. A pair of members is compared in the methods that have both. The methods disagree on it if two put it in opposite orders, each by more than any stated margin, and it's otherwise too close to tell if one is within that margin. Signs are counted likewise. A percentage is null where the mean size is within the margin. Agreement between methods doesn't show that they're right.", "quantities": [{"quantity": "1000 over the mean static permittivity", "methods_and_checks": [{"for": ["Ti"], "about": "DFT in VASP at 0 K, in small ordered cells, from structures that the learned potential PET-MAD proposed. Each functional has its own relaxations. A ferroelectric cell's permittivity is that of one frozen domain. So a dopant or strain that makes it more polar can lower it here, and yet raise it at room temperature, by bringing the Curie point nearer. No such permittivity has a check against measurements. Of the checks against measurements that bear on such cells, r²SCAN+rVV10 passed 2 and missed 1, as the members' records say. It missed the check of changes with doping and alloying. A doped cell is one arrangement in one shape of cell, either of which can decide the sign of a change. Undoped SrTiO₃ is slightly ferroelectric here in r²SCAN+rVV10 and PBEsol, but not in the LDA, so a change that undoes this can raise its permittivity. The real crystal isn't polar even when cold, because of its ions' quantum motion, which is left out here."}, {"for": ["Zr"], "about": "DFT in VASP at 0 K, in small ordered cells, from structures that the learned potential PET-MAD proposed. Each functional has its own relaxations. A ferroelectric cell's permittivity is that of one frozen domain. So a dopant or strain that makes it more polar can lower it here, and yet raise it at room temperature, by bringing the Curie point nearer. No such permittivity has a check against measurements. Of the checks against measurements that bear on such cells, r²SCAN+rVV10 passed 2 and missed 1, as the members' records say. It missed the check of changes with doping and alloying. A doped cell is one arrangement in one shape of cell, either of which can decide the sign of a change."}], "members": [{"member": "Ti", "note": "As the cell repeats, its remaining Ti atoms form endless rows of sites under 4 Å apart. By formal charges, its ions' shifts give a polarisation in µC/cm² of 5.8 in r²SCAN+rVV10, 6.1 in PBEsol and 5.4 in the LDA. Its own record lists a doubt.", "r²SCAN+rVV10": 26.7, "PBEsol": 24.1, "LDA": 26.2}, {"member": "Zr", "note": "As the cell repeats, its remaining Zr atoms form endless rows of sites under 4 Å apart.", "r²SCAN+rVV10": 34.5, "PBEsol": 31.7, "LDA": 34.5}], "agreement": {"margin": 0.5, "all methods": {"on_each_member's_sign": {"agree": 2, "disagree": 0}, "on_each_pair's_order": {"agree": 1, "disagree": 0}}, "PBEsol against r²SCAN+rVV10": {"on_each_member's_sign": {"agree": 2, "disagree": 0}, "on_each_pair's_order": {"agree": 1, "disagree": 0}, "mean_difference": -2.7, "mean_absolute_difference_as_percent_of_the_mean_size": 8.8, "mean_absolute_difference_in_changes_between_members_as_percent_of_their_mean_size": 2.6}, "LDA against r²SCAN+rVV10": {"on_each_member's_sign": {"agree": 2, "disagree": 0}, "on_each_pair's_order": {"agree": 1, "disagree": 0}, "mean_difference": -0.25, "mean_absolute_difference_as_percent_of_the_mean_size": 0.8, "mean_absolute_difference_in_changes_between_members_as_percent_of_their_mean_size": 6.4}}}, {"quantity": "the permittivity between fields of ±1 MV/cm along the most polarisable axis", "methods_and_checks": ["DFT in VASP at 0 K, in small ordered cells, from structures that the learned potential PET-MAD proposed. Each functional has its own relaxations. For such cells it has no check against measurements. A doped cell is one arrangement in one shape of cell, either of which can decide the sign of a change."], "members": [{"member": "Ti", "note": "As the cell repeats, its remaining Ti atoms form endless rows of sites under 4 Å apart. Its own record lists a doubt.", "r²SCAN+rVV10": 42.2, "PBEsol": 47.9, "LDA": 43.5}, {"member": "Zr", "note": "As the cell repeats, its remaining Zr atoms form endless rows of sites under 4 Å apart.", "r²SCAN+rVV10": 29.8, "PBEsol": 33.5, "LDA": 30.7}], "agreement": {"margin": 1.3, "all methods": {"on_each_member's_sign": {"agree": 2, "disagree": 0}, "on_each_pair's_order": {"agree": 1, "disagree": 0}}, "PBEsol against r²SCAN+rVV10": {"on_each_member's_sign": {"agree": 2, "disagree": 0}, "on_each_pair's_order": {"agree": 1, "disagree": 0}, "mean_difference": 4.7, "mean_absolute_difference_as_percent_of_the_mean_size": 13.1, "mean_absolute_difference_in_changes_between_members_as_percent_of_their_mean_size": 16.1}, "LDA against r²SCAN+rVV10": {"on_each_member's_sign": {"agree": 2, "disagree": 0}, "on_each_pair's_order": {"agree": 1, "disagree": 0}, "mean_difference": 1.1, "mean_absolute_difference_as_percent_of_the_mean_size": 3.1, "mean_absolute_difference_in_changes_between_members_as_percent_of_their_mean_size": 3.2}}}, {"quantity": "the gap, in eV", "methods_and_checks": ["DFT in VASP at 0 K, in small ordered cells, from structures that the learned potential PET-MAD proposed. Each functional has its own relaxations, but for the hybrids and any G₀W₀, which are on the r²SCAN+rVV10 structures. Of the checks against measurements that bear on such cells, HSE06 passed 1 and missed none, as the members' records say. A doped cell is one arrangement in one shape of cell, either of which can decide the sign of a change."], "members": [{"member": "Ti", "note": "As the cell repeats, its remaining Ti atoms form endless rows of sites under 4 Å apart. Its own record lists a doubt.", "r²SCAN+rVV10": 3.44, "PBEsol": 3.07, "LDA": 3.01, "HSE06": 4.61, "dielectric-dependent hybrid": 4.99}, {"member": "Zr", "note": "As the cell repeats, its remaining Zr atoms form endless rows of sites under 4 Å apart.", "r²SCAN+rVV10": 4.59, "PBEsol": 4.03, "LDA": 4.02, "HSE06": 5.67, "dielectric-dependent hybrid": 6.16}], "agreement": {"margin": 0.02, "all methods": {"on_each_member's_sign": {"agree": 2, "disagree": 0}, "on_each_pair's_order": {"agree": 1, "disagree": 0}}, "PBEsol against r²SCAN+rVV10": {"on_each_member's_sign": {"agree": 2, "disagree": 0}, "on_each_pair's_order": {"agree": 1, "disagree": 0}, "mean_difference": -0.465, "mean_absolute_difference_as_percent_of_the_mean_size": 11.6, "mean_absolute_difference_in_changes_between_members_as_percent_of_their_mean_size": 16.5}, "LDA against r²SCAN+rVV10": {"on_each_member's_sign": {"agree": 2, "disagree": 0}, "on_each_pair's_order": {"agree": 1, "disagree": 0}, "mean_difference": -0.5, "mean_absolute_difference_as_percent_of_the_mean_size": 12.5, "mean_absolute_difference_in_changes_between_members_as_percent_of_their_mean_size": 12.2}, "HSE06 against r²SCAN+rVV10": {"on_each_member's_sign": {"agree": 2, "disagree": 0}, "on_each_pair's_order": {"agree": 1, "disagree": 0}, "mean_difference": 1.13, "mean_absolute_difference_as_percent_of_the_mean_size": 28.0, "mean_absolute_difference_in_changes_between_members_as_percent_of_their_mean_size": 7.8}, "dielectric-dependent hybrid against r²SCAN+rVV10": {"on_each_member's_sign": {"agree": 2, "disagree": 0}, "on_each_pair's_order": {"agree": 1, "disagree": 0}, "mean_difference": 1.56, "mean_absolute_difference_as_percent_of_the_mean_size": 38.9, "mean_absolute_difference_in_changes_between_members_as_percent_of_their_mean_size": 1.7}}}]}